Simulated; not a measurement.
{"formula": "Bi2I4O13", "space_group": "P2_12_12_1", "property": "the gap in a hybrid whose share of exact exchange follows the crystal's screening", "method": {"name": "a dielectric-dependent hybrid, starting from the crystal as relaxed in r²SCAN", "program": "dft", "run_in": "DD-r²SCANH with r²SCAN's spin–orbit coupling", "in_general": "DD-r²SCANH is r²SCAN with a share 1/ε∞ of exact exchange at every range. Elements beyond Ni bring spin–orbit coupling, except beside some lanthanides. Zero-point motion, narrowing wide gaps by up to 1 eV, is omitted. Allowing for both, over 39 solids (Riemelmoser et al., 2026, Nat. Commun. 17, 8323) its mean error was 0.1 eV for gaps under 4.5 eV and 0.4 above. HSE06 rivals it only below 2 eV. The DFT code gives the permittivity and the levels, and our own scripts find the band edges among them.", "caveats": ["This hybrid has no fitted number, but its authors chose r²SCAN as its base by agreement with measured band gaps, and this crystal may have been among those compared."]}, "notes": ["The DFT code calculated the crystal as relaxed in r²SCAN, with no atom moved, in the dielectric-dependent hybrid DD-r²SCANH, which here is r²SCAN with 22.2% exact exchange at every range."], "caution": "Some of these results are doubtful; see the notes after them.", "values": {"band_gap_by_DD-r²SCANH_in_eV": 4.89, "excess_of_the_least_direct_gap_over_the_band_gap_by_DD-r²SCANH_in_eV": null, "electronic_permittivity_by_r²SCAN": 4.5}, "structure": {"cell": {"a": 5.763, "b": 12.386, "c": 16.952}, "sites": [["Bi", "4a", 0.2115, 0.1535, 0.174], ["Bi", "4a", 0.2317, 0.5127, 0.2031], ["I", "4a", 0.0607, 0.1409, 0.9694], ["I", "4a", 0.1172, 0.5485, 0.9272], ["I", "4a", 0.1839, 0.8286, 0.2368], ["I", "4a", 0.2377, 0.8334, 0.9099], ["O", "4a", 0.0257, 0.0695, 0.3968], ["O", "4a", 0.0384, 0.5076, 0.5588], ["O", "4a", 0.0408, 0.6324, 0.4263], ["O", "4a", 0.0619, 0.1673, 0.5574], ["O", "4a", 0.0787, 0.5358, 0.8203], ["O", "4a", 0.094, 0.9446, 0.5509], ["O", "4a", 0.087, 0.3307, 0.2028], ["O", "4a", 0.0902, 0.8465, 0.8145], ["O", "4a", 0.1012, 0.2897, 0.39], ["O", "4a", 0.0908, 0.9829, 0.2239], ["O", "4a", 0.1068, 0.1528, 0.8147], ["O", "4a", 0.1322, 0.6671, 0.2633], ["O", "4a", 0.1923, 0.717, 0.5606]], "relaxed_in": "r²SCAN", "starting_structure": "a measured one from the Crystallography Open Database"}, "notes_on_the_results": {"notes": ["That share is the inverse of the electronic permittivity, which by perturbation theory in r²SCAN is 4.50, the mean of the principal values 4.12, 4.42 and 4.96.", "Band gap in DD-r²SCANH, with r²SCAN's change from spin–orbit coupling: 4.89 eV. Without the coupling the band gap is 5.26 eV, direct, at Γ.", "The hybrid's own run with the coupling didn't finish, so the change that the coupling makes is r²SCAN's. Where that change is large, the gap may be up to 0.2 eV too wide. Whether it is direct with the coupling isn't known."], "on_the_method": {"caveats": ["The hybrid's own run with the coupling didn't finish, so the change that the coupling makes is r²SCAN's. Where that change is large, the gap may be up to 0.2 eV too wide."]}}, "run_times": {"this_calculation": ["r²SCAN DFPT permittivity and Born charges with their ground state (76 atoms, 8 k-points, further k-points of its own for the field's response): 4.7 min on 16 vCPUs (AMD EPYC).", "r²SCAN-based global hybrid single point with band energies (76 atoms, 4 k-points, bands at 7 k-points): 34 min on 32 vCPUs (Intel Xeon).", "r²SCAN+SOC single point with band energies (76 atoms, 6 k-points, with a search for the band edges over many further k-points): 4.1 min on 16 vCPUs (Intel Xeon).", "The DFT code, check of an input that wasn't run, unfinished: 29 s on 32 vCPUs (AMD EPYC).", "Together these used 21 vCPU-hours."]}}